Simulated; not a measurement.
{"formula": "Ca2PtIn8", "space_group": "P4/mmm", "property": "optical response and colour of a metal", "method": {"name": "r²SCAN", "program": "dft", "known_error": "In our tests on 21 metals, its reflectance near 633 nm missed the measured one by 4 percentage points in the median, but by 19 to 28 in copper, TiN and AuAl₂, and in an earlier test by 38 in VN."}, "notes": ["The spectrum is that of independent particles, without local fields or spin–orbit coupling. The free electrons' damping isn't calculated, but taken as 0.1 eV. The transitions between bands are smeared by 0.1 eV, and their lifetimes, which would smooth peaks and dips, are left out.", "A reflectance is a flat surface's at normal incidence, and the colour is that of its mirror reflection in daylight. They and ε are means over polarisations. The film is free-standing and has that mean ε, and the sunlight is AM1.5G. The sphere is far smaller than the wavelength, and a value for a range is a mean over photon energy.", "The lowest plasmon is taken as the first energy at which ε₁ rises through zero with an ε₂ under 2, or under 5 if that zero is sharp. The strongest peak of energy loss can lie far higher. Over 8 eV ε₁ often grazes zero, so the plasmon can be many eV wide, and another zero could have counted. Its energy hasn't been tested against measurement."], "values": {"unscreened_plasma_energy_of_free_electrons_eV": 5.22, "least_unscreened_plasma_energy_over_polarisations_eV": 4.38, "polarisation_of_plasmon_and_onset": "across c", "lowest_plasmon_eV": 11.6, "interband_onset_eV": null, "reflectance_percent": {"450 nm": 72, "550 nm": 74, "633 nm": 76, "650 nm": 76}, "permittivity_at_633_nm": {"ε1": -21, "ε2": 23}, "interband_ε2": {"0.5 eV": 73, "0.75 eV": 66, "1 eV": 62, "1.25 eV": 47, "1.5 eV": 37, "2 eV": 21, "3 eV": 8.4, "5 eV": 5.4}, "plasmonic_quality_−ε1/ε2_at_633_nm": 0.91, "colour_CIELAB": {"L*": 89, "a*": 0, "b*": 2, "C*": 2}, "sunlight_absorbed_by_an_opaque_piece_percent": 25, "daylight_through_a_10_nm_film_percent": 19, "width_of_hyperbolic_range_eV": 0.0, "absorption_of_a_small_sphere_in_water_um2_per_um3": {"400 to 700 nm": 13, "700 to 1350 nm": 2.8}, "mean_interband_ε2_from_800_to_2500_nm": 56}, "structure": {"cell": {"a": 4.71, "c": 12.095}, "sites": [["Ca", "2g", 0, 0, 0.3083], ["Pt", "1a", 0, 0, 0], ["In", "2e", 0, 0.5, 0.5], ["In", "2h", 0.5, 0.5, 0.3029], ["In", "4i", 0, 0.5, 0.1249]], "relaxed_in": "r²SCAN", "starting_structure": "a calculated one from the Alexandria database"}, "ground_state": {"method": "r²SCAN", "program": "dft", "energy_above_hull_meV_per_atom": 20, "magnetic_order": "none"}, "notes_on_the_results": {"notes": ["The free electrons' plasma energy is 5.22 eV (5.6 across c and 4.4 along c). The plasmon is given for light polarised across c, where the crystal conducts best. With the transitions between bands, the lowest plasmon lies at 11.60 eV, where that polarisation's ε₁ rises through zero and ε₂, with the free electrons' part, is 0.35.", "For light polarised across c, the ε₂ of the transitions between bands is already over 1 at 0.3 eV, the lowest energy that is looked at, so no onset is given. A clear window, in which it stays under 1 just above the plasmon, is looked for only where the plasmon lies under 5 eV.", "The absorption of a small sphere of it in water has no strong, clear peak between 0.5 and 5 eV, but rises to 98 μm² per μm³ by 5 eV. The sphere's plasmon needs ε₁ near −3.5 and a small ε₂."]}, "run_times": {"this_property": ["r²SCAN single point with independent-particle optics (11 atoms, 256 k-points, 128-point k-mesh for the optics, 164 bands, k·p interpolation between the k-points): 88 s on 4 vCPUs (AMD EPYC)."]}}